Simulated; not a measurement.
{"formula": "Ca2Pt2Sn", "space_group": "Immm", "property": "Bader charges", "method": {"name": "r²SCAN, with Bader's analysis of the density", "program": "our DFT code", "known_error": "In our tests on over 100 crystals, our DFT code's and VASP's mean charges of an element differed by 0.01 e in the median, and by about 0.3 e at most, in perchlorates, where our DFT code's match a calculation with all the electrons."}, "notes": ["A Bader charge is not an oxidation state: in a salt it's usually smaller, and in an alloy it also counts how the atoms share the space.", "Our own script averages the atoms' charges, and gives any maximum of the density on a bond between two like atoms of a non-metal or metalloid to those atoms.", "Electrons between the atoms, as in an electride, count as an atom's unless the density has a maximum there.", "The values leave out spin–orbit coupling."], "caution": "The crystal's structure or ground state is in some doubt; see the notes after the results.", "structure": {"cell": {"a": 4.445, "b": 5.743, "c": 8.848}, "sites": [["Ca", "4i", 0, 0, 0.301], ["Pt", "4g", 0, 0.2665, 0], ["Sn", "2b", 0, 0.5, 0.5]], "relaxed_in": "r²SCAN", "starting_structure": "a calculated one from the Alexandria database"}, "values": {"mean_charges_e": {"Ca": 1.4, "Pt": -1.35, "Sn": -0.1}, "mean_basin_volumes_Å3": {"Ca": 13.9, "Pt": 28.9, "Sn": 27.4}}, "ground_state": {"method": "r²SCAN", "program": "our DFT code", "energy_above_hull_meV_per_atom": 29, "magnetic_order": "none"}, "notes_on_the_results": {"notes": ["The remaining notes are on the crystal's structure and ground state.", "The crystal lies 29 meV per atom above another structure of this formula, one built by analogy with a form of Ca₂Pt₂Ge, in space group C2/c."]}, "run_times": {"this_property": ["Our DFT code, r²SCAN single point with Bader charges (5 atoms, 756 k-points): 28 s on 4 vCPUs (Intel Xeon)."]}}